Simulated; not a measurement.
{"series": "H that leaves one passivated site, to end in a nearby bond (at H106, a dangling bond on As, backed by one Al, one Ga and one In) in a stack of Al₂O₃ on As-terminated In₀.₅Ga₀.₅As(001), by the charge", "what_changes": "the charge", "about": "These values are gathered from the members' own records, and the series may have further members that aren't given here. A pair of members is compared in the methods that have both. The methods disagree on it if two put it in opposite orders, each by more than any stated margin, and it's otherwise too close to tell if one is within that margin. Signs are counted likewise. A percentage is null where the mean size is within the margin. Agreement between methods doesn't show that they're right.", "quantities": [{"quantity": "the reverse barrier, in eV", "methods_and_checks": [{"for": ["no added charge"], "about": "Plane-wave PAW DFT, with waves that fade out about a cutoff of 510 eV and end at 561, the one k-point (¼, ¼, ¼) and 0.01 eV of Gaussian smearing. A learned potential proposed each route, and r²SCAN and HSE06 each relaxed its ends and its elastic band, unless a member's note says otherwise. The other hybrids are single points on HSE06's path, and the other functionals on r²SCAN's. Each member has its own lowest route, so the partner atoms can differ, as well as what the series changes. A route has a start and an end. Each is this route's own local minimum, with the reactants or the products side by side, and their lowest form can lie well under it. Against 10 measured activation energies of H₂'s reaction with dangling bonds and of the H's loss, with zero-point terms, HSE06 was 0.35 eV off on average (16% of their size). That missed our marks, but beat predicting no change between like cases. The others' mean misses were: HISS 0.36 eV (17%), r²SCAN 0.39 eV (18%). At the Si and Ge of a channel, its barriers counted from H₂ in the gas were on average 0.33 eV too low (21%), and its energies to free an H atom 0.48 eV too high (18%). Some of the measured barriers count from H₂ dissolved in the oxide, which could move that first error by 0.1 eV (6%) either way. Those are all in Si, SiGe, SiC or SiO₂, and no other material's, passivant's or step's energy was checked. On Al₂O₃ on As-terminated In₀.₅Ga₀.₅As(001): Its faces' As was allowed to bond to the film's metal but not to O, which sets a large dipole. Seven As atoms there are threefold. In HSE06 the film's bands, and probably its defects' levels with them, lie 1.7 eV lower against the channel than on a cation-terminated (001) face, and the barrier for electrons is 1.1 eV in place of 2.8. Measured barriers are nearer the latter."}, {"for": ["+1"], "about": "Plane-wave PAW DFT, with waves that fade out about a cutoff of 510 eV and end at 561, the one k-point (¼, ¼, ¼) and 0.01 eV of Gaussian smearing. A learned potential proposed each route, and r²SCAN and HSE06 each relaxed its ends and its elastic band, unless a member's note says otherwise. The other hybrids are single points on HSE06's path, and the other functionals on r²SCAN's. Each member has its own lowest route, so the partner atoms can differ, as well as what the series changes. A route has a start and an end. Each is this route's own local minimum, with the reactants or the products side by side, and their lowest form can lie well under it. Against 10 measured activation energies of H₂'s reaction with dangling bonds and of the H's loss, with zero-point terms, HSE06 was 0.35 eV off on average (16% of their size). That missed our marks, but beat predicting no change between like cases. The others' mean misses were: HISS 0.36 eV (17%), r²SCAN 0.39 eV (18%). At the Si and Ge of a channel, its barriers counted from H₂ in the gas were on average 0.33 eV too low (21%), and its energies to free an H atom 0.48 eV too high (18%). Some of the measured barriers count from H₂ dissolved in the oxide, which could move that first error by 0.1 eV (6%) either way. Those are all in Si, SiGe, SiC or SiO₂, and no other material's, passivant's or step's energy was checked. For Al₂O₃ on As-terminated In₀.₅Ga₀.₅As(001), the HSE06 barrier for holes from In₀.₅Ga₀.₅As into amorphous Al₂O₃, as a mean over its interfaces, is 1.17 eV (44%) over one laboratory's measurement. For Al₂O₃ on As-terminated In₀.₅Ga₀.₅As(001), the HSE06 barrier for electrons from the valence edge of In₀.₅Ga₀.₅As into amorphous Al₂O₃, as a mean over its interfaces, is 1.76 eV (52%) under the median of 2 laboratories' measurements. On Al₂O₃ on As-terminated In₀.₅Ga₀.₅As(001): Its faces' As was allowed to bond to the film's metal but not to O, which sets a large dipole. Seven As atoms there are threefold. In HSE06 the film's bands, and probably its defects' levels with them, lie 1.7 eV lower against the channel than on a cation-terminated (001) face, and the barrier for electrons is 1.1 eV in place of 2.8. Measured barriers are nearer the latter."}], "members": [{"member": "no added charge", "note": "It breaks As87–In93 and As101–H248. It forms As87–H248 and In93–As97. In HSE06 and r²SCAN H248 ends on As87 alone, and not midway in a bond.", "HSE06": 0.48, "HISS": 0.61, "r²SCAN": 0.43, "RPBE": 0.32}, {"member": "+1", "note": "It breaks As87–In93, As101–H248 and Al184–O214. It forms As87–H248 and In93–As97. In HSE06 and r²SCAN H248 ends on As87 alone, and not midway in a bond. In HSE06 and r²SCAN an atom over 5 Å away moves by over 0.4 Å between the ends, so the energies may include a change in the stack itself.", "HSE06": 0.69, "HISS": 0.92, "r²SCAN": 0.6}], "agreement": {"margin": 0.05, "all methods": {"on_each_member's_sign": {"agree": 2, "disagree": 0}, "on_each_pair's_order": {"agree": 1, "disagree": 0}}, "HISS against HSE06": {"on_each_member's_sign": {"agree": 2, "disagree": 0}, "on_each_pair's_order": {"agree": 1, "disagree": 0}, "mean_difference": 0.18, "mean_absolute_difference_as_percent_of_the_mean_size": 30.8, "mean_absolute_difference_in_changes_between_members_as_percent_of_their_mean_size": 47.6}, "r²SCAN against HSE06": {"on_each_member's_sign": {"agree": 2, "disagree": 0}, "on_each_pair's_order": {"agree": 1, "disagree": 0}, "mean_difference": -0.07, "mean_absolute_difference_as_percent_of_the_mean_size": 12.0, "mean_absolute_difference_in_changes_between_members_as_percent_of_their_mean_size": 19.0}}}, {"quantity": "the top's height over the separated reactants, with the site neutral, any molecule in the gas and any carrier at the band edge of In₀.₅Ga₀.₅As, in eV", "methods_and_checks": [{"for": ["no added charge"], "about": "Plane-wave PAW DFT, with waves that fade out about a cutoff of 510 eV and end at 561, the one k-point (¼, ¼, ¼) and 0.01 eV of Gaussian smearing. A learned potential proposed each route, and r²SCAN and HSE06 each relaxed its ends and its elastic band, unless a member's note says otherwise. The other hybrids are single points on HSE06's path, and the other functionals on r²SCAN's. Each member has its own lowest route, so the partner atoms can differ, as well as what the series changes. A route has a start and an end. Each is this route's own local minimum, with the reactants or the products side by side, and their lowest form can lie well under it. Against 10 measured activation energies of H₂'s reaction with dangling bonds and of the H's loss, with zero-point terms, HSE06 was 0.35 eV off on average (16% of their size). That missed our marks, but beat predicting no change between like cases. The others' mean misses were: HISS 0.36 eV (17%), r²SCAN 0.39 eV (18%). At the Si and Ge of a channel, its barriers counted from H₂ in the gas were on average 0.33 eV too low (21%), and its energies to free an H atom 0.48 eV too high (18%). Some of the measured barriers count from H₂ dissolved in the oxide, which could move that first error by 0.1 eV (6%) either way. Those are all in Si, SiGe, SiC or SiO₂, and no other material's, passivant's or step's energy was checked. On Al₂O₃ on As-terminated In₀.₅Ga₀.₅As(001): Its faces' As was allowed to bond to the film's metal but not to O, which sets a large dipole. Seven As atoms there are threefold. In HSE06 the film's bands, and probably its defects' levels with them, lie 1.7 eV lower against the channel than on a cation-terminated (001) face, and the barrier for electrons is 1.1 eV in place of 2.8. Measured barriers are nearer the latter."}, {"for": ["+1"], "about": "Plane-wave PAW DFT, with waves that fade out about a cutoff of 510 eV and end at 561, the one k-point (¼, ¼, ¼) and 0.01 eV of Gaussian smearing. A learned potential proposed each route, and r²SCAN and HSE06 each relaxed its ends and its elastic band, unless a member's note says otherwise. The other hybrids are single points on HSE06's path, and the other functionals on r²SCAN's. Each member has its own lowest route, so the partner atoms can differ, as well as what the series changes. A route has a start and an end. Each is this route's own local minimum, with the reactants or the products side by side, and their lowest form can lie well under it. Against 10 measured activation energies of H₂'s reaction with dangling bonds and of the H's loss, with zero-point terms, HSE06 was 0.35 eV off on average (16% of their size). That missed our marks, but beat predicting no change between like cases. The others' mean misses were: HISS 0.36 eV (17%), r²SCAN 0.39 eV (18%). At the Si and Ge of a channel, its barriers counted from H₂ in the gas were on average 0.33 eV too low (21%), and its energies to free an H atom 0.48 eV too high (18%). Some of the measured barriers count from H₂ dissolved in the oxide, which could move that first error by 0.1 eV (6%) either way. Those are all in Si, SiGe, SiC or SiO₂, and no other material's, passivant's or step's energy was checked. For Al₂O₃ on As-terminated In₀.₅Ga₀.₅As(001), the HSE06 barrier for holes from In₀.₅Ga₀.₅As into amorphous Al₂O₃, as a mean over its interfaces, is 1.17 eV (44%) over one laboratory's measurement. For Al₂O₃ on As-terminated In₀.₅Ga₀.₅As(001), the HSE06 barrier for electrons from the valence edge of In₀.₅Ga₀.₅As into amorphous Al₂O₃, as a mean over its interfaces, is 1.76 eV (52%) under the median of 2 laboratories' measurements. On Al₂O₃ on As-terminated In₀.₅Ga₀.₅As(001): Its faces' As was allowed to bond to the film's metal but not to O, which sets a large dipole. Seven As atoms there are threefold. In HSE06 the film's bands, and probably its defects' levels with them, lie 1.7 eV lower against the channel than on a cation-terminated (001) face, and the barrier for electrons is 1.1 eV in place of 2.8. Measured barriers are nearer the latter."}], "members": [{"member": "no added charge", "note": "It breaks As87–In93 and As101–H248. It forms As87–H248 and In93–As97. In HSE06 and r²SCAN H248 ends on As87 alone, and not midway in a bond.", "HSE06": 1.31, "HISS": 1.5, "r²SCAN": 1.24, "RPBE": 1.07}, {"member": "+1", "note": "It breaks As87–In93, As101–H248 and Al184–O214. It forms As87–H248 and In93–As97. In HSE06 and r²SCAN H248 ends on As87 alone, and not midway in a bond. In HSE06 and r²SCAN an atom over 5 Å away moves by over 0.4 Å between the ends, so the energies may include a change in the stack itself.", "HSE06": 1.35, "HISS": 1.46, "r²SCAN": 1.41}], "agreement": {"margin": 0.05, "all methods": {"on_each_member's_sign": {"agree": 2, "disagree": 0}, "on_each_pair's_order": {"agree": 0, "disagree": 0, "too_close_to_tell": 1}}, "HISS against HSE06": {"on_each_member's_sign": {"agree": 2, "disagree": 0}, "on_each_pair's_order": {"agree": 0, "disagree": 0, "too_close_to_tell": 1}, "mean_difference": 0.15, "mean_absolute_difference_as_percent_of_the_mean_size": 11.3, "mean_absolute_difference_in_changes_between_members_as_percent_of_their_mean_size": null}, "r²SCAN against HSE06": {"on_each_member's_sign": {"agree": 2, "disagree": 0}, "on_each_pair's_order": {"agree": 0, "disagree": 0, "too_close_to_tell": 1}, "mean_difference": -0.005, "mean_absolute_difference_as_percent_of_the_mean_size": 4.9, "mean_absolute_difference_in_changes_between_members_as_percent_of_their_mean_size": null}}}]}